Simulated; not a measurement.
{"formula": "Sn3O4", "space_group": "P2_1/c", "property": "dielectric response", "method": {"name": "r²SCAN perturbation theory for the field, and r²SCAN+rVV10 finite displacements for the vibrations, at 0 K", "program": "dft", "known_error": "In our tests against measurements, in r²SCAN, electronic permittivities of main-group and closed-shell compounds were typically 4% too high (65 crystals), and static ones under 20 were 4% off (85, mostly measured at room temperature)."}, "notes": ["The indices and the reflectance, at normal incidence, hold well below the gap and above the vibrations, and the polarisability is by Clausius and Mossotti's relation. A single permittivity is a mean over directions, and the single index and the reflectance follow from the mean electronic permittivity. The principal indices are listed lowest first, and the birefringence is their spread.", "Tensors have x along a and y in the plane of a and b, and a Born tensor is that of the atom at its site's listed position, with a row for each direction of the field. An element's sites are numbered in the structure's order.", "The listed frequencies are harmonic, at Γ and transverse, with each degenerate set given once. Stability away from Γ wasn't calculated.", "The values leave out spin–orbit coupling.", "The remaining notes are on the crystal's structure and ground state.", "The gap in r²SCAN+rVV10 is typically 20 to 30% too narrow, by our tests."], "values": {"static_permittivity": 11.3, "electronic_permittivity": 5.62, "ionic_permittivity": 5.64, "refractive_index": 2.37, "principal_refractive_indices": [2.286, 2.403, 2.419], "birefringence": 0.133, "reflectance_below_the_gap": 0.165, "electronic_polarisability_Å3_per_formula_unit": 16.3, "static_permittivity_tensor": [[10.7, 0, 0], [0, 12.0, 0], [0, 0, 11.2]], "electronic_permittivity_tensor": [[5.44, 0, -0.29], [0, 5.77, 0], [-0.29, 0, 5.64]], "born_charges_e": [{"site": "Sn1", "mean": 4.47, "tensor": [[4.99, 0.54, -0.19], [0.01, 4.24, 1.0], [0, 0.54, 4.19]]}, {"site": "Sn2", "mean": 2.7, "tensor": [[2.94, -0.09, -0.23], [0.04, 2.62, 0.18], [-0.29, 0.37, 2.55]]}, {"site": "O1", "mean": -2.38, "tensor": [[-2.95, 0.5, 0.18], [0.81, -2.17, 0.62], [0.14, 0.55, -2.02]]}, {"site": "O2", "mean": -2.56, "tensor": [[-2.48, -0.38, 0.15], [-0.53, -2.57, -0.97], [0.16, -1.41, -2.62]]}], "infrared_active_frequencies_cm-1": [89, 104, 118, 135, 149, 188, 210, 233, 234, 249, 268, 279, 290, 454, 489, 499, 513, 553, 579, 658, 682], "permittivity_that_each_adds": [0.05, 0.06, 0.13, 0.04, 0.0, 0.25, 0.33, 0.39, 0.41, 0.35, 0.16, 0.24, 0.28, 1.39, 0.03, 0.26, 0.28, 0.61, 0.39, 0.0, 0.0], "other_optical_frequencies_cm-1": [77, 93, 104, 132, 139, 170, 172, 233, 241, 331, 439, 450, 475, 487, 582, 595, 628, 722], "highest_polar_longitudinal_frequency_cm-1": 684}, "measured": ["Measured on Sn3O4 (monoclinic, P21/c): highest zone-centre phonon 700 cm⁻¹ (film, 295 K, Raman)."], "structure": {"cell": {"a": 8.142, "b": 4.843, "c": 5.751, "beta": 94.85}, "sites": [["Sn", "2a", 0, 0, 0], ["Sn", "4e", 0.3263, 0.0018, 0.7091], ["O", "4e", 0.0966, 0.1976, 0.7246], ["O", "4e", 0.2313, 0.6803, 0.5027]], "relaxed_in": "r²SCAN+rVV10", "starting_structure": "a calculated one from the Materials Cloud three-dimensional crystals database, as copied in the data set Massive Atomic Diversity"}, "ground_state": {"method": "r²SCAN+rVV10", "program": "dft", "energy_above_hull_meV_per_atom": 25, "magnetic_order": "none"}, "notes_on_the_results": {"notes": ["Light that passes straight through the layers has indices of 2.382 and 2.403, which differ by 0.021.", "Of the 5.64 that the ions add to the mean permittivity, 1.39 comes from the vibration at 454 cm⁻¹ (kinetic energy 83% O and 17% Sn) and 0.61 from that at 553 cm⁻¹ (93% O). The lowest vibration that adds 0.1 or more is at 118 cm⁻¹ (91% Sn), and adds 0.13. The polar vibrations' mean frequency, weighted by what each adds and taken over inverse squares, is 278 cm⁻¹. That leaves out those under 104 cm⁻¹, which together add only 0.05.", "The lowest optical vibration's kinetic energy is 94% Sn, and the highest one's 99% O.", "The structure's symmetry forbids piezoelectricity."]}, "run_times": {"this_property": ["r²SCAN+rVV10 finite-difference Γ-point phonons with their ground state (14 atoms, 72 k-points): 6.4 min on 16 vCPUs (Intel Xeon).", "r²SCAN DFPT permittivity and Born charges with their ground state (14 atoms, 72 k-points, 480-point k-mesh for the field's response in a reduced basis): 3.5 min on 16 vCPUs (Intel Xeon).", "Together these used 2.6 vCPU-hours."]}}